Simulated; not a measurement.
{"material": "amorphous SiO₂/largely crystalline HfO₂ with an oxide layer of C, at 3.6×10¹⁴ cations/cm²", "family": "thinner and thicker dipole layers between amorphous silica and largely crystalline hafnia", "design": {"dopant": "C", "codopant": null, "share": 50, "cations": 4}, "added_cations_1e14_per_cm2": {"C": 3.63}, "method": "Learned potentials made this structure. NEP89 quenched the two films, and PET-MAD relaxed them, and then, with every mass set to 25 u, melted the middle of the stack at 5000 K, held it at 3200 K for 4.5 ps, cooled it to 1400 K in 9 ps and then to 100 K, and relaxed it. r²SCAN at 500 eV (PAW, Γ point, dipole correction) then relaxed it for up to 12 steps, towards 0.12 eV/Å. Atoms tagged 0 stayed where the potentials put them, and those tagged 2 moved as one body. The undoped stacks' and crystalline oxides' values were calculated beforehand in the DFT code, with the same PAW files. A threshold shift is the vacuum step of a blank, which is the same stack with a layer of HfO₂, less this stack's. In trials with C alone, at eight cations a cell, no chain of bonds joined the silica to the hafnia in 12 of 16 cells. The shift of such a cell is that of two separate faces with the oxide between them, and not of a bonded gate stack. About half of the carbon was free CO₂. The blank's layer has as many cations as this one. What HSE06 adds to the blank is taken from a blank with eight. No cell was tested for whether bonds still join the silica to the hafnia.", "check_against_measurements": "At this dose the method failed its check. With La, Al and Y, mean shifts from the blank were 0.165 V off, where predicting no shift gives 0.166, though the three came out in the measured order. From the stack with no layer, which wasn't the check's zero, they were 0.05 V off. The measured values were interpolated or scaled from other doses, and the other elements and quantities are unchecked at this one. No measured shift was compared for C.", "limits": "There is no silicon channel, gate metal or fixed charge, and the layer was put at the interface by hand. The potentials have no explicit long-range electrostatics. PET-MAD's energies favour large dipoles more than r²SCAN's do, so it probably exaggerates differences between layers. The slab's free faces can set its gap. The melt's height is fixed by an assumed volume for each oxide, which the added thickness mostly repeats.", "note": "This is one small glass. Its step scatters from glass to glass by 0.6 to 1.2 V, depending on the layer, so only the mean of many is a prediction. A state's shares are as the DFT code divides it among the atoms, and another division would give other shares.", "zero_of_the_shifts": "The blank only adds HfO₂ to HfO₂, which should shift nothing, yet its vacuum step lies 0.21 ± 0.05 V from that of the stack with no layer, for an unknown cause. So the zero of these shifts is unsure by about that much, and those from the blank were mostly more negative than the measured ones.", "r2SCAN": {"vacuum_step_hafnia_less_silica_eV": -2.172, "slab_gap_eV": 3.851, "highest_filled_state_shares": {"O": 0.92, "Si": 0.0, "Hf": 0.08, "C": 0.0}, "lowest_empty_state_shares": {"O": 0.41, "Si": 0.0, "Hf": 0.59, "C": 0.0}, "threshold_shift_V": 0.801, "largest_force_left_eV_per_angstrom": 0.222, "dopants": {"C": {"effective_coordination_number": 2.36, "oxygen_bond_angstrom": 1.214, "share_of_its_oxygens_on_Si": 0.0, "share_of_its_oxygens_on_Hf": 0.5}}, "Si_O_Si_bridges": 46, "oxygens_on_one_Si": 4, "O_O_bonds": 0}, "structure_from_the_learned_potentials": {"cell_angstrom": [10.5, 10.5, 28.0], "elements": "O O O O O O O O O Si O O Si Si O Si Si Si O O O O O O O Si O O O O O Si O O O O O O O O O O Si Si Si O Si O O O Si O O O Si Si O O Si Si Si O Si O Si Si O O Si O Si Si O Hf O O O O O O O Hf Hf O O O Hf Hf O Hf O O O Hf Hf O Hf O O O Hf O O O O O O Hf O O O O Hf O O Hf O Hf Hf O O O O Hf O Hf O O O O O Hf O Hf Hf O Hf Hf O Hf O Hf O O O C C O O O O C O O C O", "tags": "100100010010101110101101110110001101111000110010000000101110111110110000222121121221112121122211111112121211212221111122122112111222221221222122111111111111", "positions_angstrom": [[2.507, 2.898, 9.67], [7.977, 2.748, 6.657], [0.426, 9.484, 7.24], [3.292, 9.74, 12.363], [2.584, 2.646, 5.53], [4.185, 0.449, 5.991], [9.515, 9.741, 5.053], [1.604, 5.845, 9.653], [2.039, 4.202, 7.556], [7.746, 1.691, 7.853], [0.837, 10.443, 11.944], [6.371, 1.012, 7.396], [2.382, 1.36, 9.228], [0.568, 9.525, 5.613], [5.628, 5.41, 13.119], [5.27, 4.999, 9.524], [1.603, 5.932, 11.272], [9.56, 9.828, 8.027], [6.285, 0.007, 10.224], [1.297, 8.131, 5.116], [8.627, 5.905, 9.986], [3.757, 0.544, 9.57], [8.597, 4.931, 5.416], [7.738, 6.713, 12.221], [7.528, 2.146, 9.39], [3.173, 3.31, 11.077], [0.085, 3.268, 6.028], [8.549, 4.233, 12.197], [5.76, 6.164, 10.538], [8.351, 9.051, 7.272], [9.152, 0.88, 7.857], [5.559, 10.349, 6.649], [6.979, 3.189, 14.302], [0.025, 6.011, 11.793], [2.138, 6.81, 7.291], [0.909, 0.949, 9.737], [9.887, 9.399, 9.573], [7.105, 2.007, 12.012], [2.352, 4.544, 11.776], [9.245, 4.48, 8.0], [2.243, 1.184, 7.682], [7.773, 6.522, 7.367], [8.9, 5.716, 11.578], [3.764, 8.328, 11.71], [9.147, 3.828, 6.491], [1.614, 5.299, 5.233], [7.994, 2.929, 13.043], [8.038, 7.598, 5.03], [1.598, 0.23, 5.28], [6.657, 4.666, 8.627], [1.607, 3.85, 6.038], [4.051, 5.562, 8.55], [10.165, 6.702, 6.396], [6.602, 9.758, 5.509], [7.41, 1.151, 10.672], [1.216, 6.734, 5.956], [2.971, 1.912, 11.952], [5.142, 7.828, 12.44], [4.924, 9.897, 9.441], [2.69, 1.112, 6.113], [6.093, 6.543, 12.084], [2.539, 7.215, 11.724], [10.388, 0.075, 10.625], [4.26, 8.627, 10.187], [2.277, 0.503, 12.554], [8.066, 5.465, 8.547], [4.663, 3.822, 10.542], [8.926, 0.643, 11.041], [8.619, 6.443, 5.994], [5.19, 9.317, 7.881], [2.451, 5.576, 8.304], [8.099, 9.102, 5.66], [5.578, 3.964, 21.152], [4.109, 7.465, 22.54], [2.813, 2.218, 22.915], [1.569, 9.663, 19.381], [5.255, 9.214, 22.965], [7.664, 7.408, 17.657], [6.219, 3.989, 16.98], [8.108, 3.966, 20.963], [1.91, 8.229, 14.961], [6.695, 5.714, 21.443], [1.444, 2.217, 21.44], [1.138, 2.473, 19.275], [9.054, 5.597, 19.014], [3.881, 5.436, 18.061], [1.446, 9.216, 21.438], [2.607, 3.806, 18.437], [0.006, 2.214, 22.966], [7.595, 0.477, 18.776], [7.806, 9.763, 14.285], [2.814, 9.219, 22.912], [2.812, 5.72, 22.914], [4.108, 0.464, 22.542], [9.74, 3.695, 19.22], [6.719, 2.189, 19.338], [3.575, 10.475, 18.967], [9.206, 2.274, 13.925], [6.429, 5.808, 19.299], [9.529, 8.632, 13.226], [7.63, 5.328, 17.497], [2.859, 7.466, 20.955], [1.159, 5.331, 19.202], [5.253, 5.714, 22.965], [9.122, 3.81, 17.214], [8.063, 5.717, 22.919], [9.287, 1.766, 18.96], [9.0, 2.211, 15.92], [0.328, 3.967, 21.153], [4.353, 1.938, 15.852], [0.33, 7.467, 21.152], [0.007, 9.216, 22.965], [9.359, 7.466, 22.545], [2.005, 0.839, 14.094], [1.934, 3.268, 16.732], [5.53, 2.139, 17.429], [5.129, 6.809, 16.869], [0.417, 0.516, 18.424], [4.107, 3.964, 22.543], [8.109, 0.466, 20.961], [2.367, 0.334, 17.386], [8.065, 2.218, 22.92], [8.11, 7.465, 20.961], [6.001, 4.772, 14.922], [3.899, 2.315, 18.664], [6.696, 2.216, 21.445], [7.508, 1.287, 16.836], [9.369, 9.711, 18.576], [6.996, 9.053, 19.407], [2.858, 0.466, 20.957], [5.58, 0.466, 21.153], [9.361, 0.464, 22.544], [0.33, 0.466, 21.149], [1.444, 5.718, 21.439], [5.726, 7.579, 18.72], [5.255, 2.215, 22.97], [6.696, 9.216, 21.443], [2.432, 1.584, 15.847], [5.582, 7.465, 21.152], [9.358, 3.965, 22.547], [8.064, 9.218, 22.918], [8.993, 7.752, 19.042], [2.856, 3.966, 20.959], [0.006, 5.716, 22.968], [10.374, 8.698, 15.962], [8.664, 9.188, 13.755], [1.006, 6.238, 18.137], [4.086, 5.165, 15.837], [4.116, 8.632, 18.972], [0.08, 1.207, 16.488], [1.472, 5.887, 17.075], [4.318, 5.797, 16.908], [5.487, 0.228, 18.128], [7.535, 5.73, 15.553], [0.89, 8.445, 15.456], [0.392, 7.322, 18.388]]}, "structure_after_r2SCAN": {"cell_angstrom": [10.5, 10.5, 28.0], "elements": "O O O O O O O O O Si O O Si Si O Si Si Si O O O O O O O Si O O O O O Si O O O O O O O O O O Si Si Si O Si O O O Si O O O Si Si O O Si Si Si O Si O Si Si O O Si O Si Si O Hf O O O O O O O Hf Hf O O O Hf Hf O Hf O O O Hf Hf O Hf O O O Hf O O O O O O Hf O O O O Hf O O Hf O Hf Hf O O O O Hf O Hf O O O O O Hf O Hf Hf O Hf Hf O Hf O Hf O O O C C O O O O C O O C O", "tags": "100100010010101110101101110110001101111000110010000000101110111110110000222121121221112121122211111112121211212221111122122112111222221221222122111111111111", "positions_angstrom": [[2.507, 2.894, 9.665], [7.977, 2.748, 6.657], [0.426, 9.484, 7.24], [3.321, 9.718, 12.369], [2.584, 2.646, 5.53], [4.185, 0.449, 5.991], [9.515, 9.741, 5.053], [1.608, 5.829, 9.656], [2.039, 4.202, 7.556], [7.746, 1.691, 7.853], [0.864, 10.42, 11.922], [6.371, 1.012, 7.396], [2.382, 1.355, 9.225], [0.568, 9.525, 5.613], [5.62, 5.218, 12.972], [5.272, 4.998, 9.509], [1.612, 5.924, 11.27], [9.56, 9.828, 8.027], [6.284, 0.013, 10.223], [1.297, 8.131, 5.116], [8.634, 5.966, 9.961], [3.742, 0.516, 9.581], [8.597, 4.931, 5.416], [7.728, 6.689, 12.228], [7.531, 2.152, 9.39], [3.187, 3.305, 11.058], [0.085, 3.268, 6.028], [8.557, 4.242, 12.08], [5.764, 6.17, 10.512], [8.351, 9.051, 7.272], [9.152, 0.88, 7.857], [5.559, 10.349, 6.649], [7.201, 3.219, 14.338], [0.034, 6.022, 11.781], [2.138, 6.81, 7.291], [0.903, 0.963, 9.734], [9.889, 9.402, 9.575], [7.099, 2.021, 12.004], [2.366, 4.536, 11.775], [9.245, 4.48, 8.0], [2.243, 1.184, 7.682], [7.773, 6.522, 7.367], [8.909, 5.748, 11.542], [3.786, 8.294, 11.725], [9.147, 3.828, 6.491], [1.614, 5.299, 5.233], [8.07, 2.951, 12.946], [8.038, 7.598, 5.03], [1.598, 0.23, 5.28], [6.657, 4.666, 8.627], [1.607, 3.85, 6.038], [4.051, 5.562, 8.55], [10.165, 6.702, 6.396], [6.602, 9.758, 5.509], [7.411, 1.151, 10.664], [1.216, 6.734, 5.956], [2.998, 1.904, 11.935], [5.12, 7.727, 12.491], [4.927, 9.888, 9.445], [2.69, 1.112, 6.113], [6.091, 6.471, 12.073], [2.542, 7.209, 11.716], [10.392, 0.079, 10.618], [4.314, 8.609, 10.218], [2.307, 0.487, 12.523], [8.066, 5.465, 8.547], [4.671, 3.814, 10.521], [8.93, 0.647, 11.046], [8.619, 6.443, 5.994], [5.19, 9.317, 7.881], [2.451, 5.576, 8.304], [8.099, 9.102, 5.66], [5.459, 4.122, 20.952], [3.989, 7.623, 22.34], [2.694, 2.376, 22.715], [1.504, 9.862, 19.149], [5.136, 9.372, 22.765], [7.551, 7.559, 17.415], [6.051, 4.118, 16.932], [7.989, 4.124, 20.762], [2.415, 8.242, 14.992], [6.576, 5.872, 21.243], [1.325, 2.376, 21.24], [1.094, 2.616, 19.095], [8.92, 5.758, 18.81], [3.683, 5.665, 17.828], [1.326, 9.374, 21.238], [2.625, 3.957, 18.373], [-0.113, 2.372, 22.766], [7.548, 0.623, 18.58], [8.242, 10.127, 14.571], [2.694, 9.377, 22.712], [2.693, 5.878, 22.714], [3.989, 0.622, 22.342], [9.703, 3.89, 18.949], [6.616, 2.302, 19.15], [3.498, 10.684, 18.813], [9.344, 2.302, 13.722], [6.278, 6.026, 19.073], [9.582, 8.68, 13.344], [7.471, 5.475, 17.285], [2.739, 7.624, 20.755], [1.024, 5.433, 18.898], [5.134, 5.872, 22.765], [8.982, 3.984, 16.975], [7.944, 5.875, 22.719], [9.231, 1.943, 18.758], [8.9, 2.36, 15.689], [0.209, 4.125, 20.953], [4.321, 2.382, 15.595], [0.21, 7.625, 20.952], [-0.112, 9.374, 22.765], [9.24, 7.624, 22.345], [2.042, 0.846, 14.06], [1.932, 3.533, 16.658], [5.465, 2.232, 17.246], [4.771, 7.219, 16.703], [0.346, 0.683, 18.176], [3.988, 4.122, 22.343], [7.989, 0.624, 20.761], [2.374, 0.564, 17.165], [7.945, 2.376, 22.72], [7.991, 7.623, 20.761], [5.759, 4.593, 14.809], [3.877, 2.419, 18.539], [6.576, 2.374, 21.245], [7.431, 1.454, 16.673], [9.297, 9.87, 18.325], [6.946, 9.206, 19.207], [2.739, 0.624, 20.756], [5.461, 0.624, 20.953], [9.242, 0.623, 22.344], [0.21, 0.624, 20.949], [1.324, 5.876, 21.239], [5.591, 7.802, 18.491], [5.136, 2.373, 22.77], [6.577, 9.374, 21.242], [2.377, 1.861, 15.698], [5.463, 7.623, 20.952], [9.239, 4.123, 22.347], [7.945, 9.376, 22.718], [8.848, 7.908, 18.829], [2.736, 4.124, 20.759], [-0.114, 5.874, 22.768], [10.964, 9.104, 15.899], [8.913, 9.401, 13.953], [0.82, 6.417, 17.861], [3.993, 5.467, 15.61], [4.093, 8.886, 19.05], [0.078, 1.503, 16.299], [1.172, 6.152, 16.742], [4.115, 6.109, 16.69], [5.408, 0.312, 17.871], [7.107, 5.822, 15.374], [1.439, 8.659, 15.445], [0.268, 7.493, 18.264]]}, "run_times": ["melt and quench of 2 cells with the learned potential PET-MAD, 64 runs (156 atoms): 2,138 to 4,787 s each on 4 vCPUs (AMD EPYC, Intel Xeon).", "r²SCAN relaxation, 121 runs (156 atoms): 128 to 679 s each on 16 vCPUs (AMD EPYC, Intel Xeon).", "HSE06 single point, 3 runs (156 atoms): 426 to 552 s each on 16 vCPUs (AMD EPYC)."]}